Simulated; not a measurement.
{"formula": "Cs2S2O3", "space_group": "P2_1/c", "property": "relaxed structure and formation energy", "method": {"name": "r²SCAN", "program": "dft", "known_error": "On oxides and halides in our tests, it missed measured formation enthalpies by 0.07 eV per atom and volumes by 1% on average. Its competing phases and elements may have used any of our builds. Put on one zero, their energies agreed within 0.13 meV per atom in nine of ten, but about one magnetic run in fifty ended in another state."}, "notes": ["A learned potential took the relaxation's first steps, and DFT finished it. No distortion of lower symmetry was looked for, except any that an order of spins or orbitals brings, so the crystal may be unstable against one.", "The hull is built from a list of measured and predicted phases of these elements, in the same method. Most of those were relaxed by a learned potential and then loosely by DFT, which in a few left the potential's cell as it was.", "A label such as Cs1 counts that element's sites, in the structure's order.", "The formation energy is relative to bcc Cs, orthorhombic S₈ and O₂ molecules.", "Our list of phases has no other structure of this formula, so none was compared.", "The gap in r²SCAN is typically 20 to 30% too narrow, by our tests."], "values": {"formation_energy_eV_per_atom": -1.678, "energy_above_hull_meV_per_atom": 44, "cohesive_energy_eV_per_atom": 3.93, "band_gap_eV": 4.52, "gap_is_direct": true, "least_direct_gap_eV": 4.52, "density_g_per_cm3": 3.7, "volume_Å3_per_atom": 24.2, "magnetic_order": "none", "dimensions_of_bonding": 3, "is_polar": false, "nearest_neighbours_Å": {"S–O": 1.48, "S–S": 2.02, "Cs–O": 3.05}, "neighbours": {"Cs1": "7 O at 3.15 to 3.67 Å and 7 S at 3.60 to 3.95 Å [2 more O at 4.06 to 4.12 Å]", "Cs2": "5 O at 3.05 to 3.31 Å and 3 S (1 at 3.55, 1 at 3.62 and 1 at 3.63 Å) [2 more S at 4.05 to 4.08 Å]", "S1": "1 S at 2.02 Å and 6 Cs at 3.55 to 3.74 Å", "S2": "3 O at 1.48 Å and 1 S at 2.02 Å", "O1 and O2": "1 S at 1.48 Å and 4 Cs at 3.14 to 3.62 Å", "O3": "1 S at 1.48 Å and 4 Cs (3 at 3.05 to 3.21 and 1 at 3.67 Å)"}, "lowest_mixture_of_other_formulas": [{"formula": "Cs2SO4", "space_group": "Pnma", "share_of_atoms": 0.75, "formation_energy_eV_per_atom": -2.043, "structure_is_from": "the Materials Project"}, {"formula": "Cs2S5", "space_group": "P2_12_12_1", "share_of_atoms": 0.25, "formation_energy_eV_per_atom": -0.757, "structure_is_from": "the Materials Project"}], "energy_above_that_mixture_meV_per_atom": 44}, "structure": {"cell": {"a": 6.499, "b": 10.978, "c": 9.564, "beta": 96.76}, "sites": [["Cs", "4e", 0.2105, 0.0895, 0.3019], ["Cs", "4e", 0.2891, 0.7153, 0.4884], ["S", "4e", 0.1929, 0.097, 0.9112], ["S", "4e", 0.2795, 0.0722, 0.7174], ["O", "4e", 0.1176, 0.1258, 0.6146], ["O", "4e", 0.2991, 0.5605, 0.1924], ["O", "4e", 0.4815, 0.1331, 0.7108]], "relaxed_in": "r²SCAN", "before_relaxation": {"source": "a calculated one from the Open Quantum Materials Database", "space_group": "P2_1/c", "cell": {"a": 6.438, "b": 10.9, "c": 9.43, "beta": 96.15}, "sites": [["Cs", "4e", 0.2111, 0.0906, 0.3021], ["Cs", "4e", 0.2882, 0.7141, 0.4892], ["S", "4e", 0.1913, 0.0952, 0.9159], ["S", "4e", 0.2786, 0.0738, 0.718], ["O", "4e", 0.116, 0.1309, 0.6153], ["O", "4e", 0.297, 0.5601, 0.1883], ["O", "4e", 0.4848, 0.1348, 0.7116]]}}, "notes_on_the_results": {"notes": ["No moments survive from a start with parallel spins.", "The band gap is direct, at the zone-boundary point k = (0.5, 0, 0). Here k is in the reciprocal axes of the conventional cell."]}, "run_times": {"relaxation_and_ground_state": ["The learned potential PET-MAD, first guess at the structure, which DFT may not use (28 atoms): 19 s on 4 vCPUs (AMD EPYC).", "r²SCAN single point, 2 runs (28 atoms): 15 s (20 k-points, spin-polarised) and 16 s (60 k-points) on 16 vCPUs (Intel Xeon).", "r²SCAN relaxation (28 atoms, 20 k-points, 6 steps): 24 s on 16 vCPUs (Intel Xeon).", "r²SCAN single point with band energies, 2 runs (28 atoms, 20 k-points): 21 s (bands at 22 k-points) and 32 s (bands at 58 k-points) on 16 vCPUs (Intel Xeon).", "Together these used 30 vCPU-minutes."]}}